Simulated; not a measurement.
{"formula": "Fr2PbI2Cl2", "space_group": "I4/mmm", "property": "spin–orbit splittings at the band edges", "method": {"name": "r²SCAN with spin–orbit coupling", "program": "dft", "known_error": "In our tests on 11 semiconductors with no atom heavier than tellurium, r²SCAN's split-off energies were typically 5% under the measured ones (in Carrier and Wei, arXiv:cond-mat/0403409), while its gaps are usually too narrow, and its spin splittings have had only one test against measurement (Sakano et al., arXiv:1205.3005)."}, "notes": ["The bands, and so the gap, were made self-consistent with spin–orbit coupling, with no atom moved.", "The crystal has an inversion, which with time reversal keeps every level twofold, so no band's spins are split.", "Coordinates of k are in the reciprocal axes of the conventional cell.", "The remaining notes are on the crystal's structure and ground state.", "Nearly all the compounds of Fr from which the hull is built are copies of like elements' compounds, so a missing competing phase is likelier than usual.", "Without spin–orbit coupling, the gap in r²SCAN+rVV10 of a halide of Tl or Pb is typically about 10% too narrow.", "With spin–orbit coupling a gap in r²SCAN+rVV10 is usually too narrow, so it needn't be nearer the real one than the gap without."], "structure": {"cell": {"a": 5.673, "c": 19.113}, "sites": [["Fr", "4e", 0, 0, 0.3707], ["Pb", "2a", 0, 0, 0], ["I", "4e", 0, 0, 0.1677], ["Cl", "4c", 0, 0.5, 0]], "relaxed_in": "r²SCAN+rVV10", "starting_structure": "a guess, made by putting other elements into another crystal's structure, with its cell estimated from like compounds, by learned potentials and a fit to DFT's volumes"}, "values": {"r²SCAN_gap_without_the_coupling_eV": 2.78, "r²SCAN_gap_with_the_coupling_eV": 1.88, "valence_top_at": "zone-boundary point k = (0.5, 0.5, 0)", "conduction_bottom_at": "zone-boundary point k = (0.5, 0.5, 0)", "valence_spin_splitting_meV": 0, "valence_spin_splitting_coefficient_α_eV_Å": 0, "conduction_spin_splitting_meV": 0, "conduction_spin_splitting_coefficient_α_eV_Å": 0}, "ground_state": {"method": "r²SCAN+rVV10", "program": "dft", "energy_above_hull_meV_per_atom": 0, "magnetic_order": "none"}, "notes_on_the_results": {"notes": ["Without the coupling, the conduction edge at the zone-boundary point k = (0.5, 0.5, 0) has three levels within 1.01 eV. With it, the second pair of levels there lies 1.35 eV higher than the first, and the third 1.98 eV higher. The closest fit to one threefold level has a split-off energy of 1.51 eV. That doesn't count as a value, since levels so far apart may be unrelated, and fit by chance.", "Without the coupling, the valence edge isn't a threefold level that lies clear of the other bands, so it gets no split-off energy."]}, "run_times": {"this_property": ["r²SCAN single point, 2 runs (7 atoms): 16 s (32 k-points) and 26 s (147 k-points) on 4 vCPUs (Intel Xeon).", "r²SCAN single point with band energies, 2 runs (7 atoms, 32 k-points): 10 s (bands at 14 k-points) and 17 s (bands at 41 k-points) on 4 vCPUs (Intel Xeon).", "r²SCAN+SOC single point with band energies (7 atoms, 32 k-points, with a search for the band edges over many further k-points): 2.6 min on 16 vCPUs (Intel Xeon).", "Together these used 46 vCPU-minutes."]}}